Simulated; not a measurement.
{"material": "amorphous Si₅₇Ca₄₃ oxide", "nominal_atomic_percent": {"Ca": 16.73, "O": 61.09, "Si": 22.18}, "how_its_cells_were_made": "The learned potential PET-MAD-S 1.6 cooled 6 melts of about 99 atoms (starting temperature 3600 to 4100 K) at 78 to 91 K/ps, with its pressure corrected to DFT's, to 45% of their starting temperature, and then to 300 K in a few ps. VASP, in r²SCAN+rVV10 without spin, then relaxed each glass's atoms and volume at 0 K. Springs kept the hot anions from pairing. So fast a quench leaves more disorder than a real glass has, and the composition may really crystallise or unmix.", "cells": 6, "density": {"method": "The volume that VASP's r²SCAN+rVV10 gave after the learned potential's quench.", "known_error": "It was 4% from the measured density (root mean square) in 45 oxide glasses and dense films.", "g_per_cm3": 2.69}, "thermal_conductivity": {"method": "Calculated by the harmonic theory of Allen and Feldman, in r²SCAN+rVV10 without spin, by our plane-wave PAW DFT code. That relaxed each cell's atoms again at its volume, to 0.003 eV/Å, and found its force constants by perturbation theory, at 500 eV and Γ. They were interpolated to 4×4×4 wavevectors, with the long-ranged forces of the Born charges. A mode's diffusivity sums its couplings to the others by the heat flux, and we gave that sum's delta function a Gaussian's standard deviation of 1.2 to 1.3 meV, which is four spacings of the lower half of the modes. The modes have Bose–Einstein statistics, and the structure is frozen at every temperature. Anharmonicity, the long free paths of sound waves, any electrons' heat and a film's interfaces are left out.", "known_error": "It usually reads low, and it failed its check on films. For about 55 bulk oxide glasses at room temperature, it gave a median 0.8 of the measured value, and 0.65 to 1.1 for eight in ten. About a quarter of those were measured as diffusivities, which we multiplied by our own heat capacities. For 19 oxide and nitride films the median was 0.8 too, but that range was 0.5 to 1.6, and it predicted the changes between one laboratory's films no better than assuming none. In–Zn and In–Ga–Zn oxides read 0.45 to 0.75, and no oxide of Hf or Zr could be checked. Other temperatures are nearly unchecked, and the cold values can be much lower still, as Si₃N₄'s was at 100 K.", "numerical_tests": "In tests on three to fourteen oxide cells each, other k-points, a higher cutoff or HSE06 moved the value at 300 K by under 2%. Twice the atoms moved Al₂O₃'s by 2%, and SiO₂'s by −1 ± 8%. VASP's force constants, with our own sum, agreed within 3% in two cells.", "at_300_k_w_per_m_k": 0.816, "its_standard_error_over_the_cells": 0.02, "by_cell_at_300_k_w_per_m_k": {"1": 0.744, "2": 0.825, "3": 0.855, "4": 0.81, "5": 0.871, "6": 0.789}, "thermal_diffusivity_at_300_k_mm2_per_s": 0.413, "by_temperature_w_per_m_k": {"100 K": 0.45, "150 K": 0.603, "200 K": 0.701, "250 K": 0.767, "300 K": 0.816, "400 K": 0.88, "500 K": 0.919, "600 K": 0.944}}, "minimum_thermal_conductivity": {"method": "Cahill and Pohl's formula, for comparison, with the speeds of sound from Voigt's averages of VASP's r²SCAN+rVV10 elastic constants. For those a learned potential proposed how the ions follow a strain.", "known_error": "For about 75 oxides and nitrides, the value at 300 K was a median 1.0 times the measured one, and 0.7 to 1.6 for eight in ten. Such cells' Young's moduli average about a fifth under the measured ones, so the speeds are probably a tenth low.", "longitudinal_and_transverse_speeds_km_per_s": [5.59, 3.08], "at_300_k_w_per_m_k": 0.99, "at_high_temperature_w_per_m_k": 1.1}, "thermodynamics": {"method": "Our harmonic sums over the same r²SCAN+rVV10 modes of our DFT code, at constant volume.", "known_error": "They weren't checked against measurements. They leave out anharmonicity, expansion, the glass transition and the configurational entropy.", "heat_capacity_j_per_g_k": {"100 K": 0.294, "150 K": 0.447, "200 K": 0.566, "250 K": 0.659, "300 K": 0.733, "400 K": 0.841, "500 K": 0.911, "600 K": 0.958}, "vibrational_entropy_at_300_k_j_per_k_and_mole_of_atoms": 17.0, "zero_point_energy_mev_per_atom": 87.7}, "vibrations": {"method": "Our sums over the same harmonic r²SCAN+rVV10 modes and Allen–Feldman diffusivities of our DFT code, with the cells pooled. A participation ratio is 1 where all atoms share a mode's energy equally.", "known_error": "They weren't checked against measurements. In four cells of various glasses, VASP's wavenumbers agreed within about 5 cm⁻¹ (root mean square). So small a cell describes the lowest band poorly, and overstates a localised mode's participation ratio.", "columns": ["per cent of the modes", "their mean diffusivity in mm²/s", "per cent of the conductivity at 300 K", "their mean participation ratio at Γ", "per cent of the infrared intensity at Γ, by the Born charges of every cell"], "by_wavenumber_per_cm": {"0 to 100": [6.9, 0.813, 20.1, 0.41, 0.7], "100 to 200": [16.2, 0.58, 32.6, 0.41, 3.1], "200 to 300": [15.9, 0.425, 21.8, 0.41, 7.3], "300 to 400": [13.2, 0.286, 10.9, 0.4, 7.8], "400 to 500": [12.0, 0.26, 7.8, 0.4, 11.6], "500 to 600": [6.9, 0.193, 2.9, 0.33, 4.5], "600 to 700": [3.6, 0.127, 0.8, 0.23, 2.2], "700 to 800": [4.6, 0.126, 0.8, 0.18, 3.9], "800 to 900": [2.6, 0.058, 0.2, 0.08, 8.4], "900 to 1000": [7.4, 0.141, 0.8, 0.16, 22.5], "1000 to 1100": [7.9, 0.205, 1.0, 0.19, 20.8], "1100 to 1200": [2.7, 0.206, 0.3, 0.09, 6.2], "1200 to 1300": [0.2, 0.087, 0.0, 0.02, 0.8]}}, "dielectric_response": {"method": "Perturbation theory in r²SCAN+rVV10 by our DFT code, on a shifted 2×2×2 mesh, with the ions' part from the harmonic modes at Γ. One soft mode can dominate that part in a cell, so these are medians over every cell.", "known_error": "These weren't themselves checked against measurements. In 356 oxide cells both constants were a median 2% above those of a method in VASP, whose static constant erred by about 25% against measured oxides. That one was 1.6 to 1.8 times too high for five of nine films with much La or Zr, and only 0.4 to 0.6 of the four highest measured constants, those of Nb₂O₅, SrTa₂O₆, LaLuO₃ and a bismuth borate.", "electronic_dielectric_constant": 2.59, "static_dielectric_constant": 8.08, "mean_born_charges_e": {"Ca": 2.35, "O": -1.76, "Si": 3.08}}, "run_times": ["r²SCAN+rVV10 relaxation, perturbation theory with a field and Allen–Feldman sums in our DFT code, 6 runs (98 to 100 atoms): 312 to 442 s each on 16 vCPUs (AMD EPYC)."]}